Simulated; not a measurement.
{"formula": "CsMgAt3", "space_group": "P6_3/mmc", "property": "electric field gradients and quadrupole couplings", "method": {"name": "r²SCAN+rVV10", "program": "dft", "known_error": "In our tests on 74 crystals, 83 quadrupole couplings of various elements lay typically 10% from the measured ones, and within 25% four times in five, though small ones can be far off."}, "notes": ["The gradients are for atoms at rest. Vzz is the tensor's principal value of largest size. A coupling is the size of eQVzz/h, for the isotope's tabulated quadrupole moment Q (Stone, IAEA, INDC(NDS)-0833, 2021).", "Spin–orbit coupling is left out, which can move the gradients at and beside At. In our tests it moved some heavy elements' by next to nothing, and Bi's in Bi₂Se₃ by over half.", "We haven't compared a gradient at At with measurement, so the known error doesn't cover it.", "The remaining notes are on the crystal's structure and ground state.", "Nearly all the compounds of At from which the hull is built are copies of like elements' compounds, so a missing competing phase is likelier than usual.", "Spin–orbit coupling, left out unless a result names it, is strong in At. In our r²SCAN tests it raised four astatides' formation energies by 0.2 eV per At atom, lowered KAtF₄'s by as much, and narrowed the astatides' gaps by up to 0.9 eV.", "The gap in r²SCAN+rVV10 is typically 20 to 30% too narrow, by our tests.", "With spin–orbit coupling a gap in r²SCAN+rVV10 is usually too narrow, so it needn't be nearer the real one than the gap without."], "structure": {"cell": {"a": 8.385, "c": 7.123}, "sites": [["Cs", "2c", "1/3", "2/3", 0.25], ["Mg", "2a", 0, 0, 0], ["At", "6h", 0.8325, 0.665, 0.25]], "relaxed_in": "r²SCAN+rVV10", "starting_structure": "a guess, made by putting other elements into another crystal's structure, with its cell estimated from like compounds, by learned potentials and a fit to DFT's volumes"}, "values": {"sites": {"Cs": {"Vzz_1e21_V_per_m2": 2.49, "asymmetry": 0.0, "isotope": "133Cs", "quadrupole_coupling_size_MHz": 0.207, "highest_NQR_line_MHz": 0.044}, "Mg": {"Vzz_1e21_V_per_m2": -0.071, "asymmetry": 0.0, "Vzz_axis": "along c", "isotope": "25Mg", "quadrupole_coupling_size_MHz": 0.343, "highest_NQR_line_MHz": 0.103}, "At": {"Vzz_1e21_V_per_m2": -36.0, "asymmetry": 0.61}}}, "ground_state": {"method": "r²SCAN+rVV10", "program": "dft", "energy_above_hull_meV_per_atom": 0, "magnetic_order": "none"}, "run_times": {"this_property": ["r²SCAN+rVV10 single point with electric field gradients (10 atoms, 150 k-points): 36 s on 4 vCPUs (Intel Xeon)."]}}